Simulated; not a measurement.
{"formula": "Ge2TeSe", "space_group": "R3m", "property": "point defect", "of": {"defect": "Te vacancy"}, "method": {"name": "HSE06 supercell at one k-point, with the atoms held where r²SCAN+rVV10 left them after a search in PBEsol, and corrected for its size", "program": "VASP 6.6.1, with our DFT code for the band gap and the permittivities, our DFT code for the step to the valence-band top, and pydefect 0.10.1 for the correction", "known_error": "Seven anion vacancies' levels were 0.5 eV from measured ones on average. Any check of this hybrid's levels against measurement, here or in the notes, used r²SCAN's step from the supercell's highest filled level to the valence-band top. None was repeated with the hybrid's own step, which is used here. That step is calculated in our DFT code, and is taken to be the same in VASP. At its one k-point the perfect supercell has relaxed to a structure that differs by 0.08 Å (root mean square) from the crystal's own cell. The band edges are that cell's, and the supercell's may differ, so the levels' places in the gap are less sure."}, "notes": ["Charges from +2 to −2 were calculated, in a supercell of 48 atoms whose images lie 11.4 Å apart. There, at one mean-value k-point, away from Γ, VASP relaxed 15 defect structures with PBEsol, and then, with r²SCAN+rVV10, the best at each charge that the defect held. A relaxation stops, often at its first step in the second functional, once it is predicted to gain under 4 meV more in the first or 8 meV in the second, and that gain is counted. One that runs out of steps may have up to 50 meV left. The size correction (after Kumagai and Oba) uses a static permittivity of 16 to 26 by axis.", "Only the nearest neighbours are listed, so longer bonds may be left out.", "A shallow level's depth isn't the hybrid's own, since the model takes its mass and permittivity from the study in r²SCAN.", "The remaining notes are on the crystal's structure and ground state.", "With spin–orbit coupling a gap in r²SCAN+rVV10 is usually too narrow, so it needn't be nearer the real one than the gap without."], "caution": "Some of these results are doubtful; see the notes after them.", "structure": {"cell": {"a": 3.941, "c": 23.933}, "sites": [["Ge", "3a", 0, 0, 0], ["Ge", "3a", 0, 0, 0.17], ["Te", "3a", 0, 0, 0.5681], ["Se", "3a", 0, 0, 0.3864]], "relaxed_in": "r²SCAN+rVV10", "starting_structure": "a calculated one from the Alexandria database"}, "values": {"host_band_gap_eV": 0.45, "stable_charges": [0, -1, -2], "transition_levels": [{"charges": "0/-1", "above_valence_band_eV": 0.01, "below_conduction_band_eV": 0.44, "kind": "shallow acceptor"}, {"charges": "-1/-2", "above_valence_band_eV": 0.04, "below_conduction_band_eV": 0.41, "kind": "shallow acceptor"}]}, "ground_state": {"method": "r²SCAN+rVV10", "program": "our DFT code", "energy_above_hull_meV_per_atom": 85, "magnetic_order": "none"}, "notes_on_the_results": {"notes": ["VASP then ran HSE06 on three of the defect's structures and on the perfect cell, with the atoms held. Those are the states that were stable in r²SCAN or might become so, and the hybrid hasn't tested any other charge. The valence-band top is the perfect cell's highest level, moved by HSE06's own step from its k-point to the true top, and the gap of 0.5 eV is HSE06's by our DFT code. These values leave out spin–orbit coupling, which narrows the ground state's gap by 0.14 eV. The step from the perfect cell's highest filled level to the valence-band top is 0.51 eV, by two HSE06 runs in our DFT code on r²SCAN+rVV10's structures: the perfect supercell at its one k-point, and the crystal's own cell on a k-mesh. Having only one k-point shifts that level, usually downwards through the exact exchange, and counting the step from it cancels that error.", "As the Fermi level rises through the gap, the defect's charge goes from 0 to −1, then −2. (0/−1) is shallow: no deeper state of its hole was found, and a hydrogen-like model with a calculated band mass of 0.4 free-electron masses binds it by roughly 0.011 eV. (−1/−2) is shallow: no deeper state of its hole was found, and a hydrogen-like model with a calculated band mass of 0.4 free-electron masses binds it by roughly 0.044 eV. No positive state was found to be stable in the gap.", "Counting from the valence-band top, the study from r²SCAN+rVV10's energies, in the same gap, has (0/−1) shallow, about 0.011 eV from the valence-band top by a hydrogen-like model; (−1/−2) shallow, about 0.044 eV from the valence-band top by a hydrogen-like model.", "At a charge of −2, one Ge atom nearby moves 2.2 Å, and then has 1 Se at 2.56 Å and 3 Ge at 2.58 to 2.77 Å, while one other Ge atom moves 1.3 Å towards the site.", "At a charge of 0 at least one starting structure didn't settle, or rearranged the whole cell, and is left out.", "The remaining notes are on the crystal's structure and ground state.", "Another structure of this formula, one from the Materials Project in space group R-3m, whose strongest bonds, judged by their lengths, form a three-dimensional network, lies 11 meV per atom below the crystal.", "In r²SCAN+rVV10, a gap as narrow as this crystal's is often half the real one, or less."]}, "run_times": {"this_property": ["Our DFT code, r²SCAN single point, 2 runs (4 atoms): 5 s (100 k-points) and 7 s (432 k-points) on 4 vCPUs (AMD EPYC).", "Our DFT code, r²SCAN single point with band energies, 6 runs (4 atoms, 256 k-points): from 6 s (bands at 23 k-points) to 10 s (bands at 152 k-points) on 4 vCPUs (AMD EPYC), summing to 45 s.", "Our DFT code, HSE06 single point with band energies (4 atoms, 196 k-points, bands at 6 k-points): 80 s on 16 vCPUs (AMD EPYC).", "Our DFT code, r²SCAN DFPT Γ-point phonons, permittivity and Born charges with their ground state (4 atoms, 256 k-points, 864-point k-mesh for the density and further k-points of its own for the field's response): 37 s on 16 vCPUs (AMD EPYC).", "pydefect, finite-size charge corrections, 17 runs: 2 to 5 s each on 4 vCPUs (AMD EPYC), summing to 41 s.", "Our DFT code, HSE06 single point of the perfect supercell for the step to the valence-band top (48 atoms, 1 k-point): 19 s on 16 vCPUs (Intel Xeon).", "Our DFT code, HSE06 single point with band edges for the step to the valence-band top (4 atoms, 256 k-points): 14 s on 16 vCPUs (Intel Xeon).", "Its runs, timed or not, include those on the perfect crystal, and the semilocal search for the defect's structures."]}}